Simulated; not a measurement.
{"formula": "MgScRhO4", "space_group": "Imma", "property": "lattice thermal conductivity", "of": {"temperature_K": 300}, "method": {"name": "the phonons' Boltzmann equation with three-phonon, four-phonon and isotope scattering, and wave-like tunnelling between branches, on forces from r²SCAN", "program": "The DFT code, phono3py 4.13 and FourPhonon 1.3, with our own scripts for the force constants", "known_error": "In our test of r²SCAN near 300 K on 44 crystals that are bonded in three dimensions, it lay typically 13% above single crystals' measured values and 50% above polycrystals', and one in ten was off by a factor of 2."}, "notes": ["The conductivity is a mean over directions, for the perfect lattice as it is at 0 K, whether or not that survives to this temperature.", "The force constants were fitted to the forces in 100 randomly displaced supercells, with Born charges found by perturbation theory with r²SCAN.", "The strongest bonds set the cubic forces' share, which says little of a loosely held atom.", "The carriers' medians are weighted by the heat that each mode carries, and that of the free path needn't be the product of the other two. These medians follow whichever modes still carry the heat, so more scattering can raise them.", "Branches are counted from the lowest at each wavevector.", "The phonons' mesh has 490 wavevectors, and a listed mode's share of the heat is that of all its equivalent wavevectors together. The modes nearest Γ also stand for the longer waves that the mesh misses, so their shares, and those of the lowest frequencies, depend on the mesh.", "Tunnelling between branches is in the conductivity, and is left out of the shares of the heat and of the medians.", "The grains' walls are taken to scatter every phonon. The values by axis within one grain include tunnelling.", "The crystal is taken as perfectly ordered, and any mixing of its elements on one kind of site, as in a solid solution, would usually lower the conductivity, and greatly if their masses differ widely.", "An element's sites are numbered in the order in which the structure lists them.", "Wavevectors q are in the reciprocal axes of the conventional cell.", "The remaining notes are on the crystal's structure and ground state.", "In our tests on compounds of Rh, Ir, Pd, Pt or Au with oxygen or a halogen, the gap in r²SCAN was typically 30 to 50% narrower than HSE06's, which may itself be too wide."], "structure": {"cell": {"a": 6.171, "b": 6.168, "c": 8.376}, "sites": [["Mg", "4e", 0, 0.25, 0.6334], ["Sc", "4c", 0.25, 0.25, 0.25], ["Rh", "4a", 0, 0, 0], ["O", "8h", 0, 0.0215, 0.2471], ["O", "8i", 0.2249, 0.25, 0.9969]], "relaxed_in": "r²SCAN", "starting_structure": "a calculated one from the Alexandria database"}, "values": {"conductivity_W_per_m_K": 37, "conductivity_by_axis_W_per_m_K": {"a": 36, "b": 43, "c": 32}, "isotopically_pure_conductivity_W_per_m_K": 37, "conductivity_in_100_nm_grains_W_per_m_K": 15, "conductivity_by_axis_within_one_100_nm_grain_W_per_m_K": {"a": 15, "b": 18, "c": 12}, "frequency_below_which_heat_is_carried_in_100_nm_grains_cm-1": {"50%": 113, "90%": 242}, "percent_of_heat_by_the_lowest_three_branches_in_100_nm_grains": 68, "lattice_thermal_diffusivity_mm2_per_s": 14, "isochoric_heat_capacity_MJ_per_m3_K": 2.7, "heat_carriers": {"median_free_path_nm": 170, "median_speed_km_per_s": 3.5, "median_lifetime_ps": 43, "percent_of_heat_capacity_that_carries_half_the_heat": 0.95}, "frequency_below_which_heat_is_carried_cm-1": {"50%": 78, "90%": 179}, "percent_of_heat_by_frequency_cm-1": {"0 to 50": 24, "50 to 75": 22, "75 to 100": 21, "100 to 125": 13, "125 to 150": 6, "150 to 175": 3, "175 to 200": 3, "200 to 225": 3, "over 225": 5}, "percent_of_heat_by_branch": {"1": 27, "2": 34, "3": 24, "4": 1, "5": 1, "6": 1, "7 to 42": 11}, "modes_that_carry_the_most_heat": [{"branch": 3, "at": "q = (0, 1/7, 0)", "equivalent_wavevectors": 2, "frequency_cm-1": 59, "speed_km_per_s": 7.5, "lifetime_ps": 98, "percent_of_heat": 2.9}, {"branch": 3, "at": "q = (0, 1/7, 1/5)", "equivalent_wavevectors": 4, "frequency_cm-1": 79, "speed_km_per_s": 7.0, "lifetime_ps": 60, "percent_of_heat": 2.6}, {"branch": 2, "at": "q = (1/7, 1/7, 1/5)", "equivalent_wavevectors": 8, "frequency_cm-1": 54, "speed_km_per_s": 4.0, "lifetime_ps": 97, "percent_of_heat": 2.5}, {"branch": 2, "at": "q = (0, 1/7, 0)", "equivalent_wavevectors": 2, "frequency_cm-1": 28, "speed_km_per_s": 3.6, "lifetime_ps": 360, "percent_of_heat": 2.4}, {"branch": 3, "at": "q = (1/7, 1/7, 1/5)", "equivalent_wavevectors": 8, "frequency_cm-1": 93, "speed_km_per_s": 6.4, "lifetime_ps": 36, "percent_of_heat": 2.4}, {"branch": 1, "at": "q = (0, 0, 1/5)", "equivalent_wavevectors": 2, "frequency_cm-1": 28, "speed_km_per_s": 3.5, "lifetime_ps": 340, "percent_of_heat": 2.2}, {"branch": 3, "at": "q = (1/7, 0, 1/5)", "equivalent_wavevectors": 4, "frequency_cm-1": 77, "speed_km_per_s": 6.8, "lifetime_ps": 50, "percent_of_heat": 2.1}, {"branch": 3, "at": "q = (1/7, 0, 0)", "equivalent_wavevectors": 2, "frequency_cm-1": 58, "speed_km_per_s": 7.2, "lifetime_ps": 77, "percent_of_heat": 2.1}], "heat_capacity_weighted_anharmonic_linewidth_percent_of_frequency": 0.79, "cubic_forces_at_classical_thermal_displacements_percent_of_harmonic": 16, "four_phonon_percent_of_heat_carrying_phonons_scattering": 4, "tunnelling_percent_of_conductivity": 1}, "ground_state": {"method": "r²SCAN", "program": "dft", "energy_above_hull_meV_per_atom": 9, "magnetic_order": "none"}, "notes_on_the_results": {"notes": ["The conductivity would be 4% higher without four-phonon scattering, and unchanged in the relaxation-time approximation.", "Our own correction for the longest sound waves, which phono3py's mesh samples poorly, gives 15% of the conductivity.", "By the fitted force constants, the lowest optical mode at Γ is 147 cm⁻¹, moving the atoms mostly along c, with 64% of its kinetic energy on Rh and 25% on O (24% on O1); and the lowest mode of the waves that double the cell, at q = (0, 1/2, 1/2), is 91 cm⁻¹, with 34% of its kinetic energy on Rh, 30% on Sc and 30% on O (16% on O2 and 14% on O1). A mode can be low because its atoms are heavy, so these shares needn't show which atom is held most loosely.", "A separate calculation of its harmonic spectrum, by frozen waves, found no imaginary mode at its own wavevectors."]}, "run_times": {"this_property": ["Drawing of randomly displaced supercells: 2 s on 4 vCPUs (AMD EPYC).", "r²SCAN single point, 88 runs: from 6 s (56 atoms, 9 k-points) to 22 s (70 atoms, 16 k-points) on 16 vCPUs (AMD EPYC), summing to 18 min.", "r²SCAN single point, 16 runs (42 atoms, 12 k-points): 23 to 26 s each on 4 vCPUs (AMD EPYC), summing to 6.5 min.", "r²SCAN DFPT permittivity and Born charges with their ground state (14 atoms, 5×5×5 k-mesh, further k-points of its own for the field's response): 32 s on 16 vCPUs (AMD EPYC).", "phono3py and FourPhonon, phonon Boltzmann transport with three-phonon scattering and randomly sampled four-phonon processes, after a fit of force constants to given forces (14 atoms, 490 three-phonon q-points): 4.6 min on 16 vCPUs (Intel Xeon).", "Together these used 6.7 vCPU-hours."]}}